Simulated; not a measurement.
{"formula": "Zr2IrGa3", "space_group": "P6_3/mmc", "property": "magnetic ground state among collinear orders", "method": {"name": "r²SCAN", "program": "dft", "known_error": "On metals with no moment on V to Ni or in an f shell in our tests, it told rightly whether a magnet has a net moment or is an antiferromagnet in 4 of 7, gave moments to 7 of 18 that have no magnetic order, and made weak magnets' moments several times too large. Its competing phases and elements may have used any of our builds. Put on one zero, their energies agreed within 0.13 meV per atom in nine of ten, but about one magnetic run in fifty ended in another state."}, "notes": ["The moments are spins alone, and a site's is that within a sphere whose radius is about 0.4 of its atom's shortest bond.", "The values with spin–orbit coupling rest on a further run, with no atom moved and the spins started along c. All the others leave it out.", "The polarisation is averaged over about 0.1 eV."], "caution": "Some of these results are doubtful; see the notes after them.", "structure": {"cell": {"a": 5.259, "c": 8.375}, "sites": [["Zr", "4f", "1/3", "2/3", 0.0627], ["Ir", "2a", 0, 0, 0], ["Ga", "6h", 0.8303, 0.6606, 0.25]], "relaxed_in": "r²SCAN", "starting_structure": "a calculated one from the Alexandria database"}, "values": {"magnetic_order": "ferromagnetic", "kind_of_order_is_decided_in_this_method": true, "net_moment_μB_per_formula_unit": 1.47, "magnetisation_T": 0.17, "site_moments_μB": {"Zr": 0.4, "Ir": 0.22}, "spin_polarisation_at_fermi_level_percent": 1, "with_spin_orbit": {"sizes_of_spin_moments_μB": {"Zr": 0.4, "Ir": 0.22}, "net_spin_moment_μB_per_formula_unit": 1.44}, "without_it_on_the_same_k_points": {"sizes_of_spin_moments_μB": {"Zr": 0.42, "Ir": 0.24}, "net_spin_moment_μB_per_formula_unit": 1.54}, "list_of_orders": [{"order": "parallel spins", "energy_meV_per_magnetic_atom": 0}, {"order": "no moments", "energy_meV_per_magnetic_atom": 9.1}]}, "ground_state": {"method": "r²SCAN", "program": "dft", "energy_above_hull_meV_per_atom": 56}, "notes_on_the_results": {"notes": ["By their coarse meshes of k-points, the list's energies can be several meV off.", "DFT often gives a metal weak moments that the real one lacks, so this one's may not be real.", "This is the lowest state found from 11 collinear starts. The list's distances and energies, per Zr or Ir atom, are from rougher runs with fewer k-points, on the structure relaxed from parallel spins. With the two compared states relaxed and with the full k-points, the best other state lies 4.2 meV per Zr or Ir atom higher."]}}